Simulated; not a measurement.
{"formula": "Nb7Fe6B8", "space_group": "P6/m", "property": "plasma frequency and Fermi velocity", "method": {"name": "r²SCAN", "program": "The DFT code and BoltzTraP2 26.3.1", "known_error": "In our tests on 28 metals, its plasma frequencies missed the measured ones by 13% in the median and were mostly too high, most of all in the magnets Fe and FeSn, at 1.7 and 2.6 times the measured."}, "notes": ["BoltzTraP2 interpolated the bands from 1830 irreducible k-points. The sums over the Fermi surface are at 300 K, without spin–orbit coupling, averaged over magnetic domains. The plasma frequency is Drude's, unscreened. All electrons are taken to have one mean free path λ, which isn't calculated. Correlations that make electrons heavier are left out.", "These are the figures of the magnetic order that is given, and can change much with that order.", "The remaining notes are on the crystal's structure and ground state.", "r²SCAN puts the magnetic metals Cr, Fe and Co too low in energy beside many of their compounds, so one that has been made can seem unstable, most of all where that element is among its competing phases.", "r²SCAN can give a metal moments that are too large, or that the real one lacks, and can choose the wrong order."], "caution": "The crystal's structure or ground state is in some doubt; see the notes after the results.", "values": {"plasma_frequency_eV": 1.46, "rms_fermi_velocity_1e5_m_per_s": 1.76, "resistivity_times_mean_free_path_1e-16_ohm_m2": 45.3, "lowest_plasma_frequency_eV": 1.26, "highest_plasma_frequency_eV": 1.8, "resistivity_times_mean_free_path_along_best_axis_1e-16_ohm_m2": 33.4, "resistivity_times_mean_free_path_along_worst_axis_1e-16_ohm_m2": 55.2}, "structure": {"cell": {"a": 9.091, "c": 3.198}, "sites": [["Nb", "1a", 0, 0, 0], ["Nb", "6j", 0.0843, 0.3766, 0], ["Fe", "6k", 0.1612, 0.6451, 0.5], ["B", "2c", "1/3", "2/3", 0], ["B", "6k", 0.0712, 0.8428, 0.5]], "relaxed_in": "r²SCAN", "starting_structure": "a guess, made by putting other elements into another crystal's structure, and relaxing or resizing it with learned potentials"}, "ground_state": {"method": "r²SCAN", "program": "dft", "energy_above_hull_meV_per_atom": 65, "magnetic_order": "antiferromagnetic"}, "notes_on_the_results": {"notes": ["The plasma frequency is 1.26 eV in the ab plane and 1.80 along c, with a root mean square of 1.46. On their own k-mesh, these sums have 0.29 states per eV and atom at the Fermi level.", "The resistivity times λ is 55.2 × 10⁻¹⁶ Ω m² in the ab plane and 33.4 along c, with a harmonic mean of 45.3.", "The remaining notes are on the crystal's structure and ground state.", "A non-collinear magnetic order, of which none was calculated, is likely to be lower.", "In its magnetic order, a distortion shifts atoms by up to 0.01 Å, which is averaged out in the structure that is given."]}, "run_times": {"this_property": ["r²SCAN single point with band energies, 11 runs (21 atoms, 384 k-points, spin-polarised): from 86 s (bands at 88 k-points) to 3.0 min (bands at 457 k-points) on 16 vCPUs (AMD EPYC), summing to 26 min.", "BoltzTraP2, band interpolation and Boltzmann transport, 4 runs (21 atoms, 16 bands): from 7 s (88 irreducible k-points) to 17 s (1,830 irreducible k-points) on 4 vCPUs (AMD EPYC), summing to 39 s.", "Together these used 6.9 vCPU-hours."]}}